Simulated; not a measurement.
{"formula": "Sc2PtAu", "space_group": "Amm2", "property": "Bader charges", "method": {"name": "r²SCAN, with Bader's analysis of the density", "program": "our DFT code", "known_error": "In our tests on over 100 crystals, our DFT code's and VASP's mean charges of an element differed by 0.01 e in the median, and by about 0.3 e at most, in perchlorates, where our DFT code's match a calculation with all the electrons."}, "notes": ["A Bader charge is not an oxidation state: in a salt it's usually smaller, and in an alloy it also counts how the atoms share the space.", "Our own script averages the atoms' charges, and gives any maximum of the density on a bond between two like atoms of a non-metal or metalloid to those atoms.", "Electrons between the atoms, as in an electride, count as an atom's unless the density has a maximum there.", "The values leave out spin–orbit coupling."], "caution": "The crystal's structure or ground state is in some doubt; see the notes after the results.", "structure": {"cell": {"a": 4.425, "b": 3.414, "c": 10.19}, "sites": [["Sc", "2a", 0, 0, 0], ["Sc", "2b", 0.5, 0, 0.281], ["Pt", "2a", 0, 0, 0.7319], ["Au", "2b", 0.5, 0, 0.5525]], "relaxed_in": "r²SCAN", "starting_structure": "a calculated one from the Alexandria database"}, "values": {"mean_charges_e": {"Sc": 1.66, "Pt": -1.77, "Au": -1.55}, "mean_basin_volumes_Å3": {"Sc": 10.9, "Pt": 28.0, "Au": 27.1}}, "ground_state": {"method": "r²SCAN", "program": "our DFT code", "energy_above_hull_meV_per_atom": 17, "magnetic_order": "none"}, "notes_on_the_results": {"notes": ["The remaining notes are on the crystal's structure and ground state.", "Another structure of this formula, one built by analogy with a form of Er₂PtAu, in space group Pmc2_1, lies 9 meV per atom below the crystal."]}, "run_times": {"this_property": ["Our DFT code, r²SCAN single point with Bader charges (4 atoms, 3,000 k-points): 49 s on 4 vCPUs (AMD EPYC)."]}}